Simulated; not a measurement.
{"formula": "FeGeO3", "space_group": "C2/c", "property": "magnetic ground state among collinear orders", "method": {"name": "r²SCAN+U (U = 2.5 eV on Fe)", "program": "dft", "known_error": "On oxides and halides with a U in our tests, it told rightly whether a magnet has a net moment or is an antiferromagnet in 158 of 184, missed measured ordered moments by 0.3 μB on average, and gave an order to 10 of 11 that really have none. Its competing phases and elements may have used any of our builds. Put on one zero, their energies agreed within 0.13 meV per atom in nine of ten, but about one magnetic run in fifty ended in another state."}, "notes": ["The moments are spins alone, and a site's is that within a sphere whose radius is about 0.4 of its atom's shortest bond.", "A label such as Fe1 counts that element's sites, in the structure's order.", "A crystal with this formula and space group has been made, but this one began from another, predicted structure, and needn't have the same arrangement of atoms.", "In our tests on oxides, the gap in r²SCAN with a U missed measured ones by 0.5 eV on average, and was about as often too wide as too narrow."], "caution": "Some of these results are doubtful; see the notes after them.", "values": {"magnetic_order": "antiferromagnetic", "kind_of_order_is_decided_in_this_method": true, "net_moment_μB_per_formula_unit": 0.0, "site_moments_μB": {"Fe1": [3.48, -3.48], "Fe2": [3.45, -3.45], "O1": [0.07, -0.07], "O2": [0.06, -0.06]}, "list_of_orders": [{"order": "the ground state's order (spins opposed in none of the Fe1–Fe2 pairs at 3.21 Å and all of the Fe2–Fe2 pairs at 4.92 Å)", "energy_meV_per_magnetic_atom": -1.7}, {"order": "spins opposed in none of the Fe1–Fe2 pairs at 3.21 Å and half of the Fe2–Fe2 pairs at 4.92 Å", "energy_meV_per_magnetic_atom": -1.3}, {"order": "parallel spins", "energy_meV_per_magnetic_atom": 0}, {"order": "spins opposed in all of the Fe1–Fe2 pairs at 3.21 Å and half of the Fe2–Fe2 pairs at 4.92 Å", "energy_meV_per_magnetic_atom": 3.1}]}, "structure": {"cell": {"a": 10.421, "b": 9.14, "c": 5.592, "beta": 111.78}, "sites": [["Fe", "4e", 0, 0.0933, 0.25], ["Fe", "4e", 0, 0.7342, 0.25], ["Ge", "8f", 0.2089, 0.4087, 0.2066], ["O", "8f", 0.1118, 0.09, 0.6607], ["O", "8f", 0.1158, 0.2471, 0.1402], ["O", "8f", 0.1441, 0.4703, 0.8805]], "relaxed_in": "r²SCAN+U (U = 2.5 eV on Fe)", "starting_structure": "a calculated one from the Alexandria database"}, "ground_state": {"method": "r²SCAN+U", "program": "dft", "energy_above_hull_meV_per_atom": 39}, "notes_on_the_results": {"notes": ["By their coarse meshes of k-points, the list's energies can be several meV off.", "Another structure of this formula, a measured one (COD 9016139) in space group C2/c too but with its atoms arranged differently, lies 31 meV per atom below the crystal.", "Spins are parallel out to 3.28 Å, and opposed in all of the Fe2–Fe2 pairs at 4.92 Å and in none at 5.11 Å. The spins form alternating (100) layers, 4.8 Å apart.", "This is the lowest state found from 23 collinear starts. The list's distances and energies, per Fe, are from rougher runs with fewer k-points, on the structure relaxed from parallel spins. With the full k-points, and relaxed only where that promised a gain, this state lies 1.7 meV per Fe below parallel spins. Relaxing this order promised next to no gain, so its structure is the one to which the parallel start relaxed. The list leaves out further states, from +0.4 up.", "The electrons with a U may settle in several states, and this is the lowest that a search found in this cell."]}}